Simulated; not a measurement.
{"material": "amorphous SiO₂/largely crystalline HfO₂ with an oxide layer of 75% Lu and 25% Al", "family": "dipole layers between amorphous silica and largely crystalline hafnia", "design": {"dopant": "Al", "codopant": "Lu", "share": 75}, "added_cations_1e14_per_cm2": {"Al": 1.81, "Lu": 5.44}, "method": "Learned potentials made this structure. NEP89 quenched the two films, and PET-MAD relaxed them, and then, with every mass set to 25 u, melted the middle of the stack at 5000 K, held it at 3200 K for 4.5 ps, cooled it to 1400 K in 9 ps and then to 100 K, and relaxed it. r²SCAN at 500 eV (PAW, Γ point, dipole correction) then relaxed it for up to 12 steps, towards 0.12 eV/Å. Atoms tagged 0 stayed where the potentials put them, and those tagged 2 moved as one body. The undoped stacks' and crystalline oxides' values were calculated beforehand in the DFT code, with the same PAW files. A threshold shift is the vacuum step of a blank, which is the same stack with a layer of HfO₂, less this stack's.", "check_against_measurements": "This method missed its check: for six elements, differences between mean shifts were 0.32 V off, where 0.25 was allowed and predicting no change gives 0.44. That supports a large change's direction, and not its size. The other quantities are unchecked. Measured with Al alone, in other stacks: +40 mV for each 10¹⁴/cm² (Suarez-Segovia et al., IEEE Electron Device Letters), and +0.12 V for 0.56 nm of its oxide (Zheng et al., IEEE Transactions on Electron Devices, 2022). No measured shift was compared for Lu.", "limits": "There is no silicon channel, gate metal or fixed charge, and the layer was put at the interface by hand. The potentials have no explicit long-range electrostatics. PET-MAD's energies favour large dipoles more than r²SCAN's do, so it probably exaggerates differences between layers. The slab's free faces can set its gap. The melt's height is fixed by an assumed volume for each oxide, which the added thickness mostly repeats.", "note": "This is one small glass. Its step scatters from glass to glass by 0.6 to 1.2 V, depending on the layer, so only the mean of many is a prediction. A state's shares are as the DFT code divides it among the atoms, and another division would give other shares.", "zero_of_the_shifts": "The blank only adds HfO₂ to HfO₂, which should shift nothing, yet its vacuum step lies 0.26 ± 0.05 V from that of the stack with no layer, for an unknown cause. So the zero of these shifts is unsure by about that much, and those from the blank were mostly more negative than the measured ones. This layer's mean shift is negative from the blank and positive from the stack with no layer, so the calculation doesn't show which way it moves a threshold.", "threshold_shift_of_all_cells_V": {"mean": -0.116, "standard_error": 0.075, "cells": 128, "mean_from_the_stack_with_no_layer": 0.149}, "r2SCAN": {"vacuum_step_hafnia_less_silica_eV": -2.421, "slab_gap_eV": 3.651, "highest_filled_state_shares": {"O": 0.89, "Si": 0.03, "Hf": 0.0, "Lu": 0.07, "Al": 0.0}, "lowest_empty_state_shares": {"O": 0.4, "Si": 0.0, "Hf": 0.6, "Lu": 0.0, "Al": 0.0}, "threshold_shift_V": 0.871, "largest_force_left_eV_per_angstrom": 0.103, "dopants": {"Al": {"effective_coordination_number": 4.27, "oxygen_bond_angstrom": 1.794, "share_of_its_oxygens_on_Si": 0.29, "share_of_its_oxygens_on_Hf": 0.57}, "Lu": {"effective_coordination_number": 5.34, "oxygen_bond_angstrom": 2.197, "share_of_its_oxygens_on_Si": 0.41, "share_of_its_oxygens_on_Hf": 0.59}}, "Si_O_Si_bridges": 41, "oxygens_on_one_Si": 14, "O_O_bonds": 0}, "structure_from_the_learned_potentials": {"cell_angstrom": [10.5, 10.5, 29.0], "elements": "O O Si O O O O O O O Si O O O Si Si O O Si Si O O Si Si O O Si O Si Si O Si Si Si Si Si O Si Si O Si O Si O O O O O Si O O O O O O Si O O O O O O O Si O O Si O O O O O Hf O O Hf O O O O O Hf Hf Hf O Hf O O O O Hf O O O Hf O O Hf Hf O O O O O O O Hf O O O Hf Hf Hf O O O O O O O O Hf O O O Hf Hf Hf O Hf O Hf O O Hf O O O O Hf Hf Hf O O O O Lu Lu O Lu O Al O Lu O Lu Lu O O O O Al O O", "tags": "01011101001011010000100101111100011100000000010100001111011111011111100021121221221111222221221111221121121221112112212122112112122221121122122111111111111111111111", "positions_angstrom": [[8.918, 8.432, 8.455], [3.737, 0.003, 12.585], [9.775, 1.052, 7.221], [8.013, 10.049, 10.224], [9.821, 8.017, 10.911], [5.729, 0.47, 11.087], [4.837, 8.443, 8.053], [7.081, 4.877, 17.764], [6.283, 1.078, 8.669], [0.777, 1.049, 6.634], [4.395, 8.321, 15.149], [5.702, 6.305, 5.625], [0.638, 0.261, 10.998], [5.03, 6.572, 10.065], [7.134, 6.383, 6.497], [0.574, 10.367, 12.539], [3.78, 4.45, 5.37], [2.109, 9.531, 5.509], [1.842, 8.138, 6.35], [5.511, 2.351, 8.023], [5.502, 9.504, 14.797], [2.535, 3.349, 7.323], [4.111, 5.93, 6.02], [8.772, 3.378, 10.498], [6.579, 3.515, 7.8], [1.045, 8.795, 12.622], [0.463, 1.474, 9.967], [1.218, 6.189, 11.573], [0.291, 7.428, 12.077], [8.543, 8.52, 10.023], [4.159, 5.885, 7.644], [8.142, 3.76, 7.523], [2.794, 3.078, 8.893], [10.04, 3.402, 16.097], [2.147, 4.795, 11.499], [1.627, 2.646, 13.685], [8.94, 2.442, 6.922], [2.239, 0.499, 6.207], [9.228, 8.556, 6.864], [8.087, 7.658, 6.095], [5.133, 6.892, 8.488], [8.111, 5.044, 6.497], [3.501, 2.99, 6.059], [4.367, 2.756, 9.092], [4.866, 2.257, 6.549], [10.258, 2.743, 10.632], [2.849, 6.98, 5.702], [8.616, 4.408, 11.695], [3.508, 9.333, 8.382], [3.264, 0.193, 7.488], [6.653, 6.576, 8.039], [2.259, 8.384, 7.919], [7.377, 7.544, 10.552], [3.336, 0.363, 18.087], [3.564, 4.982, 12.178], [4.523, 9.914, 11.345], [0.204, 7.961, 6.407], [2.305, 4.268, 9.937], [7.687, 2.164, 10.598], [6.322, 6.198, 12.547], [5.206, 8.496, 11.753], [1.484, 0.981, 13.415], [8.663, 4.085, 9.033], [6.972, 0.795, 10.135], [3.623, 9.707, 9.96], [1.374, 3.654, 12.458], [5.973, 7.168, 11.274], [1.904, 1.807, 9.353], [5.157, 1.783, 16.188], [9.102, 10.183, 6.612], [2.8, 1.732, 5.276], [9.939, 0.973, 8.841], [10.323, 8.041, 23.297], [5.082, 10.462, 20.051], [8.855, 2.256, 16.25], [6.822, 2.793, 23.299], [8.844, 2.57, 19.472], [1.575, 4.086, 23.671], [3.322, 1.318, 21.91], [4.732, 2.764, 19.283], [10.321, 9.292, 21.713], [3.323, 2.792, 23.297], [5.112, 1.193, 18.17], [0.024, 9.193, 19.608], [7.145, 7.571, 18.26], [8.675, 6.261, 17.63], [8.573, 1.647, 23.724], [3.322, 6.568, 21.912], [6.824, 6.568, 21.911], [8.571, 9.336, 23.671], [8.573, 5.455, 22.198], [9.788, 7.708, 18.563], [10.324, 6.57, 21.908], [1.572, 1.645, 23.722], [9.989, 0.583, 15.189], [4.996, 4.787, 16.159], [1.599, 0.11, 20.062], [1.507, 1.23, 18.1], [3.323, 8.042, 23.298], [5.072, 1.646, 23.723], [1.044, 7.141, 16.156], [0.039, 9.141, 15.199], [10.322, 1.319, 21.911], [9.648, 0.177, 13.272], [4.753, 7.97, 19.409], [5.073, 6.896, 23.723], [6.372, 3.465, 16.166], [6.822, 9.291, 21.715], [10.322, 4.043, 21.717], [3.047, 9.241, 15.334], [6.526, 8.966, 19.643], [8.372, 0.947, 18.137], [6.824, 8.04, 23.298], [1.507, 5.196, 20.143], [0.5, 2.988, 17.366], [5.068, 4.086, 23.672], [8.569, 4.088, 23.673], [1.778, 2.766, 19.452], [6.823, 1.318, 21.911], [3.21, 5.518, 18.207], [8.575, 6.895, 23.724], [5.072, 0.205, 22.198], [8.507, 5.136, 20.035], [1.636, 7.964, 20.117], [3.322, 4.042, 21.713], [3.309, 4.163, 19.64], [6.99, 3.853, 19.594], [1.571, 0.206, 22.196], [5.267, 5.144, 20.004], [5.072, 5.456, 22.199], [5.072, 9.336, 23.672], [8.571, 0.207, 22.198], [6.822, 4.041, 21.715], [8.48, 10.368, 16.325], [3.152, 9.219, 19.57], [1.571, 9.336, 23.669], [10.273, 0.315, 18.313], [8.435, 10.116, 19.898], [3.323, 9.29, 21.714], [10.323, 2.792, 23.299], [10.448, 3.863, 19.553], [1.572, 5.456, 22.199], [1.571, 6.895, 23.723], [6.862, 2.367, 18.061], [4.154, 7.05, 14.259], [9.355, 4.827, 15.783], [3.803, 0.672, 14.518], [5.188, 6.237, 17.915], [9.912, 6.872, 13.404], [1.394, 6.672, 18.302], [0.299, 2.784, 14.731], [10.152, 7.421, 15.103], [1.766, 8.914, 17.945], [4.737, 5.15, 13.837], [6.749, 4.027, 14.317], [7.007, 8.858, 16.245], [8.148, 5.341, 13.378], [8.502, 7.278, 15.845], [5.02, 7.867, 16.596], [1.325, 0.55, 16.167], [3.072, 2.75, 14.348], [1.527, 8.999, 16.184], [10.302, 5.234, 18.158], [6.593, 10.223, 18.009]]}, "structure_after_r2SCAN": {"cell_angstrom": [10.5, 10.5, 29.0], "elements": "O O Si O O O O O O O Si O O O Si Si O O Si Si O O Si Si O O Si O Si Si O Si Si Si Si Si O Si Si O Si O Si O O O O O Si O O O O O O Si O O O O O O O Si O O Si O O O O O Hf O O Hf O O O O O Hf Hf Hf O Hf O O O O Hf O O O Hf O O Hf Hf O O O O O O O Hf O O O Hf Hf Hf O O O O O O O O Hf O O O Hf Hf Hf O Hf O Hf O O Hf O O O O Hf Hf Hf O O O O Lu Lu O Lu O Al O Lu O Lu Lu O O O O Al O O", "tags": "01011101001011010000100101111100011100000000010100001111011111011111100021121221221111222221221111221121121221112112212122112112122221121122122111111111111111111111", "positions_angstrom": [[8.918, 8.432, 8.455], [3.597, 0.101, 12.474], [9.775, 1.052, 7.221], [7.991, 10.092, 10.209], [9.799, 8.096, 10.861], [5.704, 0.52, 11.102], [4.837, 8.443, 8.053], [6.918, 4.942, 17.541], [6.283, 1.078, 8.669], [0.777, 1.049, 6.634], [4.184, 8.403, 14.94], [5.702, 6.305, 5.625], [0.676, 0.204, 10.903], [5.007, 6.606, 10.068], [7.134, 6.383, 6.497], [0.494, 10.386, 12.438], [3.78, 4.45, 5.37], [2.109, 9.531, 5.509], [1.842, 8.138, 6.35], [5.511, 2.351, 8.023], [5.3, 9.581, 14.601], [2.535, 3.349, 7.323], [4.111, 5.93, 6.02], [8.763, 3.373, 10.491], [6.579, 3.515, 7.8], [0.989, 8.828, 12.615], [0.467, 1.468, 9.946], [1.195, 6.272, 11.453], [0.26, 7.478, 11.995], [8.506, 8.57, 9.998], [4.159, 5.885, 7.644], [8.142, 3.76, 7.523], [2.794, 3.078, 8.893], [9.78, 3.493, 15.884], [2.078, 4.857, 11.398], [1.454, 2.736, 13.573], [8.94, 2.442, 6.922], [2.239, 0.499, 6.207], [9.228, 8.556, 6.864], [8.087, 7.658, 6.095], [5.133, 6.892, 8.488], [8.111, 5.044, 6.497], [3.501, 2.99, 6.059], [4.367, 2.756, 9.092], [4.866, 2.257, 6.549], [10.23, 2.693, 10.661], [2.849, 6.98, 5.702], [8.607, 4.428, 11.669], [3.508, 9.333, 8.382], [3.264, 0.193, 7.488], [6.653, 6.576, 8.039], [2.259, 8.384, 7.919], [7.343, 7.604, 10.554], [3.125, 0.437, 17.829], [3.498, 5.004, 12.066], [4.478, 9.981, 11.313], [0.204, 7.961, 6.407], [2.25, 4.298, 9.863], [7.65, 2.195, 10.613], [6.254, 6.285, 12.535], [5.162, 8.572, 11.751], [1.32, 1.069, 13.31], [8.663, 4.085, 9.033], [6.946, 0.828, 10.142], [3.605, 9.733, 9.94], [1.26, 3.778, 12.378], [5.927, 7.253, 11.255], [1.913, 1.818, 9.368], [5.009, 1.829, 15.98], [9.102, 10.183, 6.612], [2.8, 1.732, 5.276], [9.939, 0.973, 8.841], [10.111, 8.132, 23.056], [4.868, 10.558, 19.82], [8.539, 2.413, 16.005], [6.611, 2.884, 23.058], [8.633, 2.683, 19.267], [1.364, 4.177, 23.43], [3.111, 1.408, 21.669], [4.462, 2.855, 19.013], [10.109, 9.383, 21.472], [3.111, 2.882, 23.056], [4.895, 1.266, 17.954], [-0.183, 9.279, 19.37], [6.935, 7.642, 18.043], [8.47, 6.361, 17.402], [8.361, 1.738, 23.483], [3.111, 6.659, 21.671], [6.612, 6.658, 21.67], [8.359, 9.427, 23.43], [8.361, 5.546, 21.958], [9.566, 7.807, 18.341], [10.112, 6.661, 21.667], [1.36, 1.736, 23.481], [9.767, 0.697, 14.953], [4.861, 4.841, 15.971], [1.398, 0.217, 19.835], [1.294, 1.307, 17.89], [3.111, 8.133, 23.058], [4.861, 1.736, 23.482], [0.859, 7.27, 15.964], [-0.196, 9.26, 15.032], [10.11, 1.41, 21.67], [9.51, 0.213, 13.052], [4.533, 8.069, 19.154], [4.862, 6.986, 23.482], [6.236, 3.495, 15.978], [6.61, 9.382, 21.474], [10.11, 4.134, 21.476], [2.849, 9.328, 15.174], [6.304, 9.043, 19.409], [8.158, 1.023, 17.933], [6.612, 8.131, 23.057], [1.291, 5.298, 19.904], [0.192, 3.047, 17.172], [4.857, 4.177, 23.431], [8.358, 4.178, 23.432], [1.569, 2.877, 19.193], [6.611, 1.409, 21.67], [3.0, 5.602, 17.95], [8.363, 6.986, 23.483], [4.861, 0.296, 21.957], [8.306, 5.248, 19.813], [1.436, 8.053, 19.894], [3.111, 4.133, 21.472], [3.095, 4.263, 19.4], [6.81, 3.953, 19.372], [1.36, 0.297, 21.955], [5.053, 5.237, 19.772], [4.861, 5.547, 21.958], [4.86, 9.427, 23.431], [8.36, 0.298, 21.957], [6.611, 4.132, 21.474], [8.259, 10.499, 16.12], [2.944, 9.315, 19.34], [1.359, 9.427, 23.428], [10.054, 0.417, 18.116], [8.211, 10.203, 19.677], [3.111, 9.381, 21.473], [10.111, 2.882, 23.058], [10.244, 3.959, 19.305], [1.36, 5.547, 21.958], [1.36, 6.986, 23.482], [6.644, 2.425, 17.916], [3.925, 7.133, 14.057], [9.151, 4.94, 15.546], [3.624, 0.769, 14.4], [4.992, 6.292, 17.678], [9.842, 6.903, 13.273], [1.198, 6.763, 18.074], [0.071, 2.858, 14.552], [9.976, 7.536, 14.92], [1.501, 9.046, 17.754], [4.638, 5.233, 13.718], [6.62, 4.046, 14.156], [6.8, 8.961, 16.023], [8.076, 5.386, 13.317], [8.309, 7.38, 15.617], [4.832, 7.932, 16.372], [1.09, 0.636, 15.972], [2.868, 2.837, 14.299], [1.306, 9.147, 15.988], [10.099, 5.336, 17.916], [6.378, 10.291, 17.786]]}, "run_times": ["melt and quench of 2 cells with the learned potential PET-MAD, 64 runs (164 atoms): 2,341 to 5,345 s each on 4 vCPUs (AMD EPYC, Intel Xeon).", "r²SCAN relaxation, 128 runs (164 atoms): 129 to 1,800 s each on 16 vCPUs (AMD EPYC, Intel Xeon).", "HSE06 single point, 4 runs (164 atoms): 453 to 1,175 s each on 16 vCPUs (AMD EPYC, Intel Xeon)."]}